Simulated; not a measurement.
{"formula": "BaCe2NpN5", "space_group": "Immm", "property": "refractive index and optical absorption", "method": {"name": "r²SCAN by independent particles, moved to HSE06's gap, without excitons, local fields, phonons or spin–orbit coupling", "program": "dft"}, "notes": ["Optical spectrum by independent particles, in the DFT code with r²SCAN, without excitons, local fields, phonons or spin–orbit coupling. Every transition is moved up by 0.40 eV, which makes the least direct gap 0.52 eV, as in HSE06. That is also its band gap.", "The remaining notes are on the crystal's structure and ground state.", "r²SCAN leaves the 4f electron of trivalent Ce at the Fermi level, which can make an insulator a metal. A partly filled 4f shell has several states in r²SCAN, and a calculation can end in one that is up to 0.1 eV per atom above the lowest.", "A partly filled 5f shell has several states in r²SCAN, and a calculation can end in one that is up to 0.1 eV per atom above the lowest, with another gap and another ranking of the magnetic orders.", "The ground state's moments on neptunium are the spins alone, without the orbital moments that spin–orbit coupling brings. The real moments on neptunium, and their order, may be quite different, or they may vanish.", "r²SCAN puts the filled 5f levels of neptunium too high and the empty ones too low, so the real gap may be much wider than r²SCAN's.", "r²SCAN can choose the wrong magnetic order, or give one to a crystal that really has none."], "caution": "Some of these results are doubtful; see the notes after them.", "structure": {"cell": {"a": 4.143, "b": 6.168, "c": 11.783}, "sites": [["Ba", "2a", 0, 0, 0], ["Ce", "4j", 0.5, 0, 0.2779], ["Np", "2c", 0.5, 0.5, 0], ["N", "2d", 0.5, 0, 0.5], ["N", "8l", 0, 0.2327, 0.3573]], "relaxed_in": "r²SCAN", "starting_structure": "a calculated one from the Alexandria database"}, "values": {"refractive_index_at_589_nm": null, "onset_of_direct_absorption_at_1_per_μm_eV": null}, "ground_state": {"method": "r²SCAN", "program": "dft", "energy_above_hull_meV_per_atom": 7, "magnetic_order": "antiferromagnetic"}, "notes_on_the_results": {"notes": ["The unshifted direct gap is under 0.15 eV. The dipoles grow as one over that gap, and a shift doesn't shrink them, so the absorption near the edge can be far too high. So none of the figures in these notes is given as a value.", "The transition across r²SCAN's least direct gap is forbidden or nearly so: its Kane energy 2|p|²/m is under 0.01 eV. No transition at that point up to 3.0 eV higher has a mean Kane energy of 1 eV. But absorption is strong just above that gap, from transitions at other k-points, so this one doesn't describe the edge, which is given no Kane energy.", "Averaged over polarisations, absorption reaches 1 per μm (10⁴ cm⁻¹) at 0.52 eV, which is at the band gap of 0.52 eV, and 10 per μm at 0.52 eV. At 589 nm (2.10 eV) it is 8.4 per μm.", "Some polarisation reaches 1 per μm at 0.52 eV, and at 1.13 eV all of them do, a spread of 0.61 eV. By axis, it is first reached at 0.84 eV along a, 1.13 eV along b and 0.52 eV along c. In between, the strongest absorption falls back to 1.9 per μm, at 1.07 eV.", "Up to 8 eV, the mean ε₂, smoothed by 0.1 eV, has peaks of 1.2 at 1.2 eV and 10 at 2.7 eV.", "With the ions held, the mean permittivity is 17.51 in the static limit, for a long-wave index of 4.18 and a birefringence of 2.654. At 589 nm the mean refractive index is 3.76 (3.65 along a, 3.82 along b and 3.80 along c), with a birefringence of 0.178. That photon's energy lies above the direct gap, so the index there is the real part of a complex one, and can change fast with the wavelength. The mean index rises by 0.2410 from 656 to 486 nm, for an Abbe number of 11.5, which doesn't count, since the crystal absorbs at or near those wavelengths.", "Sunlight (AM1.5G) offers 66.3 mA/cm² above the band gap of 0.52 eV, of which a film 500 nm thick on a mirror, with no reflection at its front, absorbs 57.7. With only the radiative loss of a perfect absorber with that gap, the film's efficiency would be 13.5%.", "The shift exceeds the gap that it corrects, so the strength of the absorption near the edge is uncertain. In a magnet one shift for all transitions is crude, and those within an ion's own shell, which colour many such crystals, are missing. With Np, spin–orbit coupling could lower the edge by anything from almost nothing to about 1.2 eV, and no value from this spectrum is corrected for that. If p, d or f levels of Np form a band edge, spin–orbit coupling mixes them, which can brighten a weak or forbidden transition, though not one that parity forbids, and can shrink the spread between polarisations. r²SCAN misplaces the f levels of Ce and Np, so the transitions from or to them are unreliable."], "on_the_method": {"known_error": "Our tests don't cover a spectrum that fails its checks."}}, "run_times": {"this_property": ["HSE06 single point with band energies, 3 runs (18 atoms, 30 k-points, bands at 10 k-points, spin-polarised): 9.3 to 9.9 min each on 16 vCPUs (AMD EPYC), summing to 29 min.", "PBEsol+U single point, 2 runs (18 atoms, 8 k-points, spin-polarised): 24 to 29 s each on 4 vCPUs (AMD EPYC).", "PBEsol+U search for the lowest filling of the orbitals (18 atoms, 8 k-points, spin-polarised, light settings): 57 s on 4 vCPUs (AMD EPYC).", "r²SCAN single point with independent-particle optics, 2 runs (18 atoms, 324 k-points, spin-polarised): 82 s (1 k-point for the optics, 104 empty bands) and 23 min (144 empty bands, k·p interpolation between the k-points) on 16 vCPUs (AMD EPYC).", "Together these used 14 vCPU-hours."]}}